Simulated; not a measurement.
{"formula": "Mn2As3", "space_group": "R-3c", "property": "relaxed structure and formation energy", "method": {"name": "r²SCAN", "program": "dft", "known_error": "On magnetic metals in our tests, it missed measured formation enthalpies by 0.08 eV per atom and volumes by 2% on average. Its competing phases and elements may have used any of our builds. Put on one zero, their energies agreed within 0.13 meV per atom in nine of ten, but about one magnetic run in fifty ended in another state."}, "notes": ["A learned potential took the relaxation's first steps, and DFT finished it. No distortion of lower symmetry was looked for, except any that an order of spins or orbitals brings, so the crystal may be unstable against one.", "The hull is built from a list of measured and predicted phases of these elements, in the same method. Most of those were relaxed by a learned potential and then loosely by DFT, which in a few left the potential's cell as it was.", "In our tests the cohesive energies of 22 transition metals missed by 0.4 eV per atom on average, and a compound carries its elements' errors in proportion.", "The states at the Fermi level are averaged over about 0.1 eV.", "The formation energy is relative to antiferromagnetic δ-Mn (lower in r²SCAN than its usual form) and black As (not its usual form).", "r²SCAN can give a metal moments that are too large, or that the real one lacks, and can choose the wrong order."], "caution": "Some of these results are doubtful; see the notes after them.", "structure": {"cell": {"a": 6.253, "c": 15.628}, "sites": [["Mn", "12c", 0, 0, 0.1637], ["As", "18e", 0.3382, 0, 0.25]], "relaxed_in": "r²SCAN", "before_relaxation": {"source": "a calculated one from the Alexandria database", "space_group": "R-3c", "cell": {"a": 5.812, "c": 16.153}, "sites": [["Mn", "12c", 0, 0, 0.1683], ["As", "18e", 0.3527, 0, 0.25]]}}, "values": {"formation_energy_eV_per_atom": -0.212, "energy_above_hull_meV_per_atom": 145, "cohesive_energy_eV_per_atom": 3.23, "band_gap_eV": 0.0, "states_at_fermi_level_per_eV_per_atom": 0.35, "unenhanced_sommerfeld_coefficient_mJ_per_K2_per_mol_of_atoms": 0.83, "density_g_per_cm3": 6.3, "volume_Å3_per_atom": 17.64, "magnetic_order": "antiferromagnetic", "kind_of_order_is_decided_in_this_method": true, "net_moment_μB_per_formula_unit": 0.0, "dimensions_of_bonding": 3, "is_polar": false, "nearest_neighbours_Å": {"Mn–As": 2.42}, "neighbours": {"Mn": "6 As (3 at 2.42 and 3 at 2.51 Å) and 1 Mn at 2.70 Å [MnAs₆ octahedron, angles 85 to 96°]", "As": "4 Mn (2 at 2.42 and 2 at 2.51 Å)"}, "lowest_mixture_of_other_formulas": [{"formula": "MnAs", "space_group": "P6_3/mmc", "share_of_atoms": 0.8, "formation_energy_eV_per_atom": -0.446, "structure_is_from": "the Materials Project"}, {"formula": "As", "share_of_atoms": 0.2}], "energy_above_that_mixture_meV_per_atom": 145}, "notes_on_the_results": {"notes": ["Through its 6 As, Mn shares a face with 1 Mn, edges with 3 Mn, and corners with 9 Mn (Mn–As–Mn 129 to 131°).", "Another structure of this formula, one built by analogy with a form of Tc₂As₃, in space group C2/m, lies 79 meV per atom below the crystal. That structure has a formation energy of −0.291 eV per atom and 18.5 Å³ per atom, and is listed with 10 atoms in its primitive cell. On its own mesh of k-points, that structure's gap is zero in r²SCAN (a full calculation may find another magnetic order, and a gap that differs by about 1 eV).", "Against the structure on which the magnetic orders were first compared, the lowest one's relaxation strains the crystal by up to 2.4% and shifts atoms by up to 0.05 Å."]}, "run_times": {"relaxation_and_ground_state": ["The learned potential PET-OMat, first guess at the structure, which DFT may not use (10 atoms): 9 s on 4 vCPUs (AMD EPYC).", "r²SCAN single point, 9 runs (10 atoms, spin-polarised): from 19 s (4×4×4 k-mesh) to 53 s (6×6×6 k-mesh, light settings) on 4 vCPUs (Intel Xeon), summing to 4.1 min.", "r²SCAN single point, 10 runs (spin-polarised): from 11 s (10 atoms, 8×8×8 k-mesh) to 38 s (20 atoms, 108 k-points, light settings) on 16 vCPUs (Intel Xeon), summing to 3.5 min.", "r²SCAN relaxation, 6 runs (spin-polarised): from 12 s (10 atoms, 6×6×6 k-mesh, 4 steps) to 55 s (10 atoms, 8×8×8 k-mesh, 4 steps) on 16 vCPUs (Intel Xeon), summing to 2.6 min.", "r²SCAN single point with band energies (10 atoms, 8×8×8 k-mesh, bands at 246 k-points, spin-polarised): 26 s on 16 vCPUs (Intel Xeon).", "Together these used 2.0 vCPU-hours."]}}